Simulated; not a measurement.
{"formula": "YPd5Si", "space_group": "P4/mmm", "property": "relaxed structure and formation energy", "method": {"name": "r²SCAN", "program": "dft", "known_error": "On alloys and other crystals with few anions or none in our tests, it missed measured formation enthalpies by 0.05 eV per atom and volumes by 1.5% on average. Its competing phases and elements may have used one too. Put on one zero, their energies agreed within 0.13 meV per atom in nine of ten, but about one magnetic run in fifty ended in another state."}, "notes": ["A learned potential took the relaxation's first steps, and DFT finished it. No distortion of lower symmetry was looked for, except any that an order of spins or orbitals brings, so the crystal may be unstable against one.", "The hull is built from a list of measured and predicted phases of these elements, in the same method. Most of those were relaxed by a learned potential and then loosely by DFT, which in a few left the potential's cell as it was.", "In our tests the cohesive energies of 22 transition metals missed by 0.4 eV per atom on average, and a compound carries its elements' errors in proportion.", "The states at the Fermi level are averaged over about 0.1 eV.", "A label such as Pd1 counts that element's sites, in the structure's order.", "Our list of phases has no other structure of this formula, so none was compared."], "structure": {"cell": {"a": 4.009, "c": 7.101}, "sites": [["Y", "1a", 0, 0, 0], ["Pd", "1c", 0.5, 0.5, 0], ["Pd", "4i", 0, 0.5, 0.3016], ["Si", "1d", 0.5, 0.5, 0.5]], "relaxed_in": "r²SCAN", "before_relaxation": {"source": "a calculated one from the Alexandria database", "space_group": "P4/mmm", "cell": {"a": 4.045, "c": 7.167}, "sites": [["Y", "1a", 0, 0, 0], ["Pd", "1c", 0.5, 0.5, 0], ["Pd", "4i", 0, 0.5, 0.3014], ["Si", "1d", 0.5, 0.5, 0.5]]}}, "values": {"formation_energy_eV_per_atom": -0.836, "energy_above_hull_meV_per_atom": 0, "cohesive_energy_eV_per_atom": 5.02, "band_gap_eV": 0.0, "states_at_fermi_level_per_eV_per_atom": 0.14, "unenhanced_sommerfeld_coefficient_mJ_per_K2_per_mol_of_atoms": 0.32, "density_g_per_cm3": 9.44, "volume_Å3_per_atom": 16.31, "magnetic_order": "none", "dimensions_of_bonding": 3, "is_polar": false, "nearest_neighbours_Å": {"Pd–Si": 2.45, "Y–Pd": 2.84}, "neighbours": {"Y": "12 Pd (4 at 2.84 and 8 at 2.93 Å) [cuboctahedron]", "Pd1": "4 Y at 2.84 Å and 8 Pd at 2.93 Å [cuboctahedron]", "Pd2": "2 Si at 2.45 Å (110° apart), 7 Pd (1 at 2.82, 4 at 2.84 and 2 at 2.93 Å) and 2 Y at 2.93 Å", "Si": "8 Pd at 2.45 Å [cube]"}, "lowest_mixture_of_other_formulas": [{"formula": "Y3Pd20Si6", "space_group": "Fm-3m", "share_of_atoms": 0.518, "formation_energy_eV_per_atom": -0.834, "structure_is_by_analogy": true}, {"formula": "YPd3", "space_group": "Pm-3m", "share_of_atoms": 0.309, "formation_energy_eV_per_atom": -0.883, "structure_is_from": "the Materials Project"}, {"formula": "Y2Pd21Si6", "space_group": "Fm-3m", "share_of_atoms": 0.173, "formation_energy_eV_per_atom": -0.733, "structure_is_by_analogy": true}], "energy_above_that_mixture_meV_per_atom": -5}, "notes_on_the_results": {"notes": ["The formation energy is relative to hcp Y (ferromagnetic in r²SCAN, unlike the real metal; the moments lower it by about 40 meV per atom), fcc Pd (ferromagnetic in r²SCAN, unlike the real metal; the moments lower it by about 10 meV per atom) and diamond Si.", "The relaxed crystal is itself among the listed phases, one from Alexandria.", "No lower state came from starting with parallel spins."]}, "run_times": {"relaxation_and_ground_state": ["The learned potential PET-MAD, first guess at the structure, which DFT may not use (7 atoms): 11 s on 4 vCPUs (AMD EPYC).", "r²SCAN single point, 5 runs (7 atoms): from 7 s (72 k-points, spin-polarised) to 13 s (294 k-points, spin-polarised, light settings) on 4 vCPUs (AMD EPYC), summing to 53 s.", "r²SCAN relaxation (7 atoms, 384 k-points, 6 steps): 16 s on 4 vCPUs (AMD EPYC).", "r²SCAN single point with band energies (7 atoms, 384 k-points, bands at 175 k-points): 19 s on 4 vCPUs (AMD EPYC).", "Together these used 6.6 vCPU-minutes."]}}